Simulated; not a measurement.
{"formula": "PbZrO3", "space_group": "Pbam", "property": "a dopant's or impurity's charge states, levels and formation energy", "of": {"defect": "Ga on Zr's site"}, "series": ["Guests on Zr's site in PbZrO3 (Pbam)", "Ga on Zr's site in different crystals"], "results": {"r²SCAN": {"method": {"name": "r²SCAN supercell at one k-point, searched from several starting structures in PBEsol, corrected for its size, and set against HSE06's band edges, with the energies of the states that are stable or nearly so from a larger supercell of 160 atoms", "program": "VASP 6.6.1 for the supercells and the alignment of the band edges, and our DFT code for the host's permittivities, gap in HSE06 and competing phases, with our own scripts for the search, the relaxations and the size correction", "known_error": "As it's run here, 23 levels of single acceptors were 0.20 eV from measured ones on average, or 48% of their mean depth, and mostly too deep. It gave no value for 1 more, which may be the harder ones. The tests of the method as it's run here weren't blind: the calculation, and our rules for which values count, were refined after results on those cases had been seen, though nothing was fitted to them. With earlier builds and no larger supercell, a blind test missed our pass mark on 15 acceptors, whose depths were 0.20 eV from measured ones on average (75% of the mean depth), and mostly too large. Localised holes have come out as much as 0.8 eV too deep, which for Zn in Ga₂O₃ was 108% of the measured depth. Formation energies were checked only for 8 interstitial 3d metals in Si, and were 0.43 eV (16%) from measured ones on average, and mostly too low.", "formation_energies": "They are VASP's, all lowered by 0.04 eV, which is our DFT code's difference from it on single points at a charge of −1, each with its own elements. That is because VASP's PAW files here are lighter."}, "values": {"host_band_gap_in_HSE06_eV": 3.85, "stable_charges": null, "transition_levels": [{"charges": "0/-1", "above_valence_band_eV": null, "below_conduction_band_eV": null}], "formation_energy_with_fermi_level_at_valence_band_top_eV": {"0": null, "-1": 1.98}, "formation_energy_with_fermi_level_in_mid_gap_eV": 0.05, "growth_for_these_energies": {"favours_the_defect": "most", "chemical_potentials_from_elements_at_0_K_eV": {"Ga": -3.57, "Zr": -9.04}, "in_equilibrium_with": ["the phases into which the crystal would decompose, in its place", "O₂ gas at 1000 K and 1 bar", "solid Ga₂O₃ from the Materials Project", "solid ZrO₂ from the Materials Project"]}, "unpaired_electrons": {"0": 1, "-1": 0}}, "bader_charges": {"method": "Bader's partition of r²SCAN's density in our DFT code, on VASP's structures and spins, in units of e. They are usually much smaller than formal charges.", "by_the_cell's_charge": {"+1": {"guest": 1.99, "atom_that_it_replaces": 2.67, "nearest_neighbours": [{"element": "O", "count": 6, "mean_charge": -1.3, "in_the_perfect_crystal": -1.35}]}, "−1": {"guest": 1.99, "atom_that_it_replaces": 2.67, "nearest_neighbours": [{"element": "O", "count": 6, "mean_charge": -1.33, "in_the_perfect_crystal": -1.35}]}}}, "second_code": {"method": "Our DFT code repeated the stable states in r²SCAN as single points on VASP's structures and spins, with its own PAW files and its own energies of the elements. It then searched each for a lower electronic state, with the spin free and the atoms held. The structures, the band edges, any change in a larger supercell and any hydrogen-like estimate are taken from the first calculation, so those aren't checked.", "formation_energy_from_the_elements_in_mid_gap": {"VASP_eV": 5.56, "dft_eV": 5.52, "difference_as_percent": -0.6}, "search_by_charge": {"+1": "It found no state more than 0.05 eV lower.", "−1": "It found no state more than 0.05 eV lower."}}}, "HSE06": {"method": {"name": "HSE06 supercell at one k-point, with the atoms relaxed from where r²SCAN left them after a search in PBEsol, and corrected for its size, with r²SCAN's changes of energy in a larger supercell of 160 atoms", "program": "Our DFT code, after the semilocal runs in VASP 6.6.1, with our own scripts for the search, the relaxations and the size correction", "known_error": "As it's run here, 22 levels of single acceptors were 0.12 eV from measured ones on average, or 29% of their mean depth. It gave no value for 2 more, which may be the harder ones. The tests of the method as it's run here weren't blind: the calculation, and our rules for which values count, were refined after results on those cases had been seen, though nothing was fitted to them. It usually binds a localised hole less deeply than the study in r²SCAN does."}, "values": {"host_band_gap_eV": 3.93, "stable_charges": null, "transition_levels": [{"charges": "+3/-1", "above_valence_band_eV": null, "below_conduction_band_eV": null}]}}, "DD-RSH-CAM": {"method": {"name": "DD-RSH-CAM supercell at one k-point, with the atoms relaxed from where r²SCAN left them after a search in PBEsol, and corrected for its size, with r²SCAN's changes of energy in a larger supercell of 160 atoms", "program": "Our DFT code, after the semilocal runs in VASP 6.6.1, with our own scripts for the search, the relaxations and the size correction", "known_error": "As it's run here, 20 levels of single acceptors were 0.53 eV from measured ones on average, or 122% of their mean depth, and mostly too deep. We count that as a miss. It gave no value for 4 more, which may be the harder ones. The tests of the method as it's run here weren't blind: the calculation, and our rules for which values count, were refined after results on those cases had been seen, though nothing was fitted to them. Localised holes have come out over 1 eV too deep, which for Li in MgO is over 150% of the measured depth."}, "values": {"stable_charges": null, "transition_levels": null}}}, "agreement": "No functional gave this defect settled charges or levels, so there are none to compare.", "formation_energy_from_the_elements_in_mid_gap": {"about": "The guest comes from its element at 0 K, and any atom that it replaces returns to its own, so no compound limits their chemical potentials. The Fermi level is in the middle of HSE06's gap, and each method has its own lowest charge there. The elements have r²SCAN's structures and magnetic orders in each method, but for weak moments and moves worth under 0.05 eV, and any change that r²SCAN found in a larger supercell is added in each. Unless it's noted otherwise, the r²SCAN and rev-vdW-DF2 values are VASP's, shifted by our DFT code's difference from it on single points in r²SCAN. The HSE06 value comes from the same code and supercells as its levels, with no dispersion forces. The rev-vdW-DF2 value comes from single points in VASP on r²SCAN's structures and spins, at each charge within 0.5 eV of the lowest in r²SCAN. HSE06's and rev-vdW-DF2's formation energies haven't been checked against measurements. HSE06's value rests on elemental Zr, and a hybrid is poorly suited to a metal with partly filled d bands.", "r²SCAN": {"program": "VASP, shifted towards our DFT code", "charge": -1, "energy_eV": 5.52}, "HSE06": {"program": "our DFT code", "charge": -1, "energy_eV": 5.53, "by_charge_with_fermi_level_at_valence_band_top_eV": {"−1": 7.49}}, "rev-vdW-DF2": {"program": "VASP, shifted towards our DFT code", "charge": -1, "energy_eV": 5.26}, "agreement": {"on_the_sign": "they agree", "spread_eV": 0.27, "spread_as_percent_of_the_mean_size": 5}}, "explaining_quantities": {"about": "These are for the first supercell, and the charges that came out stable, except those whose energy is only an estimate. Each functional relaxes from the last one's structure, and stops once it's predicted to gain under 8 meV more (16 in r²SCAN, after its first step), so distances may be a few hundredths of an Å off its own minimum, or still the last one's. One k-point can split bonds that should be equal, by as much as 6% for a soft centre in a narrow gap, and so a splitting of that size doesn't show a real distortion. A guest's move off its site may be false too. Orbitals are Kohn–Sham ones at the supercell's one k-point, which misses the band edges, and count from that functional's own valence-band top with no correction for the cell's charge, so they aren't transition levels. The nearest atoms needn't all be bonded.", "host_band_edges_on_r²SCAN's_structure_with_the_mean_potentials_aligned": {"r²SCAN": {"valence_band_top_eV": 0.0, "conduction_band_bottom_eV": 3.27}, "HSE06": {"valence_band_top_eV": -0.44, "conduction_band_bottom_eV": 3.41}}, "host_static_permittivity_in_r²SCAN_principal_values": [45.6, 101.4, 156.6], "r²SCAN": {"moments_and_shares": "within VASP's atomic spheres", "nearest_atoms_of_the_replaced_atom_Å": {"O": [2.05, 2.06, 2.1, 2.11, 2.16, 2.21]}, "by_charge": {"+1": {"is_settled": false, "nearest_atoms_Å": {"O": [1.92, 1.97, 1.98, 2.08, 2.08, 2.33]}, "guest_off_its_site_Å": 0.16, "largest_move_of_a_host_atom_Å": 0.64, "the_cell's_moment_μB": 0, "highest_filled_orbital": {"eV": -0.15, "percent_on_the_guest": 0}, "lowest_empty_orbital": {"eV": 1.28, "percent_on_the_guest": 0}}, "-1": {"is_settled": false, "nearest_atoms_Å": {"O": [1.97, 1.99, 2.01, 2.03, 2.05, 2.23]}, "guest_off_its_site_Å": 0.04, "largest_move_of_a_host_atom_Å": 0.29, "the_cell's_moment_μB": 0, "highest_filled_orbital": {"eV": -0.22, "percent_on_the_guest": 0}, "lowest_empty_orbital": {"eV": 3.86, "percent_on_the_guest": 1}}}}, "HSE06": {"moments_and_shares": "Hirshfeld's and Voronoi's, in our DFT code", "nearest_atoms_of_the_replaced_atom_Å": {"O": [2.03, 2.05, 2.09, 2.11, 2.16, 2.22]}, "by_charge": {"+3": {"is_settled": false, "nearest_atoms_Å": {"O": [1.87, 1.87, 1.91, 1.93, 2.59, 2.9]}, "guest_off_its_site_Å": 0.38, "largest_move_of_a_host_atom_Å": 0.8, "the_cell's_moment_μB": 0, "highest_filled_orbital": {"eV": -0.19, "percent_on_the_guest": 0}, "lowest_empty_orbital": {"eV": 2.3, "percent_on_the_guest": 0}}, "-1": {"is_settled": false, "nearest_atoms_Å": {"O": [1.91, 1.98, 1.99, 2.05, 2.05, 2.39]}, "guest_off_its_site_Å": 0.13, "largest_move_of_a_host_atom_Å": 0.37, "the_cell's_moment_μB": 0, "highest_filled_orbital": {"eV": -0.3, "percent_on_the_guest": 0}, "lowest_empty_orbital": {"eV": 4.49, "percent_on_the_guest": 0}}}}, "DD-RSH-CAM": {"moments_and_shares": "Hirshfeld's and Voronoi's, in our DFT code", "nearest_atoms_of_the_replaced_atom_Å": {"O": [2.01, 2.05, 2.09, 2.1, 2.13, 2.25]}, "by_charge": {"+3": {"is_settled": false, "nearest_atoms_Å": {"O": [1.84, 1.86, 1.9, 1.91, 2.72, 3.0]}, "guest_off_its_site_Å": 0.41, "largest_move_of_a_host_atom_Å": 0.89, "the_cell's_moment_μB": 0, "highest_filled_orbital": {"eV": -0.26, "percent_on_the_guest": 0}, "lowest_empty_orbital": {"eV": 2.88, "percent_on_the_guest": 0}}, "-1": {"is_settled": false, "nearest_atoms_Å": {"O": [1.88, 1.95, 1.96, 2.0, 2.08, 2.46]}, "guest_off_its_site_Å": 0.16, "largest_move_of_a_host_atom_Å": 0.56, "the_cell's_moment_μB": 0, "highest_filled_orbital": {"eV": -0.43, "percent_on_the_guest": 0}, "lowest_empty_orbital": {"eV": 5.01, "percent_on_the_guest": 0}}}}}, "structure": {"host": {"relaxed_in": "r²SCAN", "relaxed_by": "our DFT code", "cell": {"a": 5.916, "b": 11.826, "c": 8.22}, "sites": [["Pb", "4g", 0.2027, 0.1301, 0], ["Pb", "4h", 0.1936, 0.1242, 0.5], ["Zr", "8i", 0.2397, 0.3762, 0.2504], ["O", "4e", 0, 0, 0.2963], ["O", "4f", 0, 0.5, 0.2687], ["O", "4g", 0.1987, 0.9032, 0], ["O", "4h", 0.2235, 0.8446, 0.5], ["O", "8i", 0.0328, 0.2382, 0.2205]], "starting_structure": "a measured one from the Crystallography Open Database"}, "defect_in_r²SCAN": {"supercell_vectors_Å": [[-5.916, 0.0, 8.22], [5.916, 0.0, 8.22], [0.0, 11.826, 0.0]], "the_16_nearest_atoms_from_the_guest_by_charge_Å": {"+1, not settled": [["O", -1.43, 1.27, 0.14], ["O", -1.03, -1.67, -0.12], ["O", 0.43, 0.22, -1.92], ["O", 1.49, 1.39, 0.42], ["O", 0.31, -0.43, 2.01], ["O", 1.92, -1.31, -0.09], ["Pb", 2.54, -0.09, 1.7], ["Pb", 2.79, -0.11, -2.01], ["Pb", -0.06, -2.83, -1.97], ["Pb", -0.11, -2.89, 1.9], ["Pb", 0.43, 2.83, -1.99], ["Pb", -2.99, -0.11, -1.98], ["Pb", -3.04, -0.07, 1.94], ["Pb", 0.41, 2.91, 2.16], ["Zr", -2.72, 2.84, 0.05], ["Zr", 0.14, -0.06, -4.05]], "-1, not settled": [["O", -1.43, 1.35, 0.15], ["O", -1.12, -1.64, -0.14], ["O", 0.31, 0.19, -1.98], ["O", 0.17, -0.34, 2.0], ["O", 1.45, 1.42, 0.3], ["O", 1.75, -1.38, -0.13], ["Pb", 2.62, -0.07, 1.89], ["Pb", 2.66, -0.11, -1.99], ["Pb", -0.23, -2.81, 1.85], ["Pb", 0.35, 2.76, 2.0], ["Pb", -0.17, -2.79, -2.0], ["Pb", 0.33, 2.87, -1.99], ["Pb", -3.14, -0.03, 1.92], ["Pb", -3.13, -0.09, -2.07], ["Zr", -2.79, 2.86, 0.01], ["Zr", 0.02, -0.04, 4.09]]}}}, "notes": {"on all the methods": ["The perfect crystal gains by a distortion that a defect or a carrier set off in another calculation, so it is probably unstable at 0 K. These numbers count from the undistorted form, and a state whose cell has taken up that distortion comes out too low.", "Charges from +3 to −1 were calculated, in a supercell of 80 atoms whose images lie 10.1 Å apart. There, at one mean-value k-point, away from Γ, VASP relaxed 114 defect structures with PBEsol, and then, with r²SCAN, the best at each charge that the defect held. A relaxation stops, often at its first step in the second functional, once it is predicted to gain under 4 meV more in the first or 8 meV in the second (16 after its first step), and that gain is counted. One that runs out of steps may have up to 50 meV left. The size correction (after Kumagai and Oba) uses a static permittivity of 46 to 157 by axis. Of the structures in PBEsol, 40 began from random distortions, at charges of +3, +2, +1 and −1, and 14 of these came to no usable end. Where PBEsol left other forms near the best there, the lowest few were relaxed in r²SCAN too. Last, at +1, 16 in PBEsol began with two of the host's O atoms joined. That stage, with its finds carried to nearby charges, lowered the first supercell's own state by 0.70 eV at +1.", "Every value leaves out spin–orbit coupling, which in r²SCAN narrows the host's gap by 0.29 eV (9%).", "The host was relaxed with its symmetry kept. On a coarser k-mesh that both codes took, VASP's gap with the supercell's PAW files differs from our DFT code's in HSE06 by +0.016 eV (+0.4%), and in DD-RSH-CAM by +0.048 eV (+1.1%). The conduction-band bottom is set by our DFT code's gap, so depths below it from VASP's cells would change by as much against VASP's own.", "DD-RSH-CAM's share of exact exchange comes from the electronic permittivity in r²SCAN, and wasn't made self-consistent. Fitted to the screening in the random-phase approximation on r²SCAN's bands, its inverse range is 1.36 Å⁻¹.", "The search can still miss a lower structure. In 91 settled defects of a random sample, twelve further random starting structures at each charge that they held lowered the least energy at some Fermi level by over 0.1 eV in 11, in r²SCAN's first supercell. The median of those falls was 0.4 eV (17% of the gap), and the largest 1.9 eV. Counting unstable charges too, 27 of 424 states fell by over 0.1 eV. This record's values include no such further random structures.", "To scale any error here, 0.1 eV is 2.6% of this crystal's gap in HSE06. The tests and other runs of ours that the methods' notes cite mostly used earlier builds of the programs."], "on r²SCAN": ["Aligned by the mean electrostatic potential, HSE06's valence-band top lies 0.45 eV below r²SCAN's, and its conduction-band bottom 0.14 eV above r²SCAN's, whose gap is 3.27 eV with the supercell's settings. Unless it is said below, a deep level stays put while those edges move, so its depth changes by that edge's shift.", "With r²SCAN, VASP also relaxed the states that are stable or nearly so in a larger supercell, of 160 atoms whose images lie 14.4 Å apart, and corrected them likewise. That changed their energies by 0.00 eV at +1, −0.07 eV at 0, −0.02 eV at 0 with the hole trapped and −0.01 eV at −1. The results include those changes, while the structures and the relaxation that follows a capture are the first cell's. Any other charge takes the change of the nearest one that was repeated without a trapped carrier. Counting from the valence-band top, the first cell alone gave (+1/−1) at 0.55 eV. Not all of that is settled.", "At a charge of −1, it has 6 O at 1.97 to 2.23 Å, where Zr had 6 O at 2.04 to 2.21 Å. At a charge of +1, it has 6 O at 1.92 to 2.33 Å, where Zr had 6 O at 2.04 to 2.21 Å.", "These energies put the crystal 34 meV per atom above its competing phases of other formulas, so it is taken as level with them, which narrows the chemical potentials' range or fixes them.", "The following capture's numbers are only for information, and aren't settled, since the energy of one of its two charges isn't. At a charge of 0 the defect can capture an electron from the conduction-band bottom, which frees 3.50 eV. The atoms then move, by 3.7 amu^½ Å in mass-weighted distance, and give 0.87 eV to phonons, so the emission peaks at 2.62 eV. Of that relaxation, 0.27 eV is the correction for the cell's size, mostly for the ions' polarisation beyond it. The motion and its forces are only those within the cell. By the forces that set off that motion, the phonons' mean energy is 47 meV, and so the Huang–Rhys factor is 19. That makes the band 0.48 eV wide at half its height in the cold, and 0.56 eV at 300 K. The two states' parabolas cross 2.0 eV up, which is the classical barrier to capture without light. Any error in HSE06's gap passes into these energies. This capture is at the level (0/−1), 0.36 eV above the valence-band top and 3.50 eV below the conduction-band bottom. That isn't among the levels above, since the state at a charge of 0 misses being stable by 0.18 eV where it comes nearest. In that state the hole traps itself. 27% of its orbital is on one Pb, with 49% in all on three O nearby. The Pb's 4 bonds to O, of 2.47 to 2.57 Å, shorten by between 0.02 and 0.20 Å.", "These further numbers aren't settled. A state at a charge of +3 isn't counted, since this method can't put a further, loosely held hole on the same footing as the trapped first one. If it is counted, then by r²SCAN's own states, at +3, +2, +1, 0 and −1, without the trapped one, (+3/−1) lies 0.57 eV above the valence-band top.", "At a charge of +1, but for the move of the valence-band top to HSE06's, holes are bound hardly more deeply than in the perfect crystal, if at all, and may lie on the host. So that charge isn't counted. The charge 0 misses being stable by 0.18 eV. But its hole is taken to move with the valence-band top from r²SCAN to HSE06, which adds 0.45 eV, while those at +1 aren't, with much the same bonds to the guest. So it may be stable, and its energy and levels aren't settled. Whether a charge more positive than 0 is stable isn't known, since that turns on an energy that this method can't give.", "These numbers aren't settled, and are only for information. The charges that came out stable are +1 and −1. With the Fermi level at the valence-band top, the formation energy came out at 0.90 eV at a charge of +1 and 1.62 eV at 0. A localised carrier's energy is from an orbital of the distorted cell without it, and moves with its band edge from r²SCAN to HSE06. Counted from the valence-band top, the runs put the level (+1/−1) at 0.54 eV.", "O₂ is taken as no richer than at 1000 K and 1 bar, and all else is at 0 K. With the Fermi level less than 1.88 eV below the conduction-band bottom its energy is below zero, so it would form until it had pushed the Fermi level back.", "In such a compound of Pb, HSE06's gap may be too wide as well as too narrow, and the levels' depths err with it. The edges' error also passes into the formation energies of charged states, and of those with a shallow or localised carrier.", "The chemical potentials rest on energies at 0 K in r²SCAN, by our DFT code, of the elements, the host and any competing phases, each relaxed within its symmetry and searched for lower magnetic states in small cells. Those phases were picked from lists of known and predicted crystals by earlier calculations and learned potentials' estimates, so one may have been missed. Unmeasured cells that seem to be only the host with a little of the guest weren't counted.", "Between the charges +1 and −1 this Ga's Bader charge changes by only 0.01 e, so the carriers that make that difference probably lie mostly on the host's atoms.", "This Ga has no valence electron left to give once the defect's charge is −1, so at +1 the further holes are on the host's atoms.", "Only the nearest neighbours are listed, so longer bonds may be left out."], "on HSE06": ["Our DFT code then relaxed the perfect cell and six of the defect's structures in HSE06, on the same lattice. The perfect cell's atoms moved by up to 0.05 Å, which gained 0.07 eV, and the defect's structures were given the same moves beforehand. The valence-band top and the gap of 3.92 eV are HSE06's by our DFT code for the crystal's own cell, whose atoms were relaxed likewise, but on a k-mesh and with its symmetry kept. That widened the gap by 0.07 eV.", "The study in r²SCAN has these doubts. At a charge of +1, but for the move of the valence-band top to HSE06's, holes are bound hardly more deeply than in the perfect crystal, if at all, and may lie on the host. So that charge isn't counted. The charge 0 misses being stable by 0.18 eV. But its hole is taken to move with the valence-band top from r²SCAN to HSE06, which adds 0.45 eV, while those at +1 aren't, with much the same bonds to the guest. So it may be stable, and its energy and levels aren't settled. Whether a charge more positive than 0 is stable isn't known, since that turns on an energy that this method can't give. The hybrid started only from its structures, so a level beside a charge of +1 isn't settled here either.", "At each structure's end our DFT code searched for a lower electronic state, with the net spin free. The atoms were held in that search, so it can miss a state that is lower only once they have moved. For the states that count it found none more than 0.03 eV lower.", "With r²SCAN, VASP also relaxed the states that are stable or nearly so in a larger supercell, of 160 atoms whose images lie 14.4 Å apart, and corrected them likewise. That changed their energies by 0.00 eV at +1, −0.02 eV at 0 and −0.01 eV at −1. HSE06 wasn't run in that cell, and its energies at those charges are given the same changes. Any other charge takes the change of the nearest one that was repeated without a trapped carrier. Where its own hole is spread and not trapped, that state takes the change of the one without it.", "As the Fermi level rises through the gap, the defect's charge seems to go from +3 to −1. (+3/−1) isn't settled, and came out 0.53 eV above the valence-band top and 3.39 eV below the conduction-band bottom. It takes more than one electron at once (negative U), and there the charge +2 lies 0.45 eV higher, +1 lies 0.16 eV higher and 0 lies 0.37 eV higher.", "Counting from the valence-band top, the study from r²SCAN's energies, in HSE06's gap of 3.85 eV on r²SCAN's structure, has (+1/−1) at 0.54 eV. Not all of that study's levels are settled.", "At a charge of −1, it has 6 O at 1.91 to 2.39 Å, where Zr had 6 O at 2.03 to 2.22 Å. At a charge of +3, it has 4 O at 1.87 to 1.93 Å, where Zr had 6 O at 2.03 to 2.22 Å (of which 2 O are now 2.59 to 2.90 Å away), and lies 0.4 Å off the site, and 3 O atoms have moved 0.6 to 0.8 Å off their sites.", "At a charge of +1 it can rearrange, but the best such structure that was found misses being stable by 0.16 eV where it comes nearest: it has 5 O at 1.89 to 2.10 Å, where Zr had 6 O at 2.03 to 2.22 Å (of which 1 O is now 2.43 Å away).", "The defect's own relaxation in HSE06 gained 0.20 eV at +3, 0.16 eV at +2, 0.08 eV at +1, 0.32 eV at 0 and 0.07 eV at −1.", "The following capture's numbers are only for information, and aren't settled, since one of its two states isn't counted as stable. At a charge of 0 the defect can capture an electron from the conduction-band bottom, which frees 3.76 eV. The atoms then move, by 4.2 amu^½ Å in mass-weighted distance, and give 1.03 eV to phonons, so the emission peaks at 2.73 eV. Of that relaxation, 0.29 eV is the correction for the cell's size, mostly for the ions' polarisation beyond it. The motion and its forces are only those within the cell. By the forces that set off that motion, the phonons' mean energy is 49 meV, and so the Huang–Rhys factor is 21. That makes the band 0.53 eV wide at half its height in the cold, and 0.62 eV at 300 K. The two states' parabolas cross 1.8 eV up, which is the classical barrier to capture without light. Any error in HSE06's gap passes into these energies. This capture is at the level (0/−1), 0.16 eV above the valence-band top and 3.76 eV below the conduction-band bottom. That isn't among the levels above, since the state at a charge of 0 misses being stable by 0.37 eV where it comes nearest. In that state, with one unpaired electron and 76% of the atoms' spin on one Pb and three O, it has 6 O at 1.90 to 2.37 Å, where Zr had 6 O at 2.03 to 2.22 Å.", "In such a compound of Pb, HSE06's gap may be too wide as well as too narrow, and the levels' depths err with it.", "This Ga has no valence electron left to give once the defect's charge is −1, so at +3 the further holes are on the host's atoms.", "Only the nearest neighbours are listed, so longer bonds may be left out."], "on DD-RSH-CAM": ["Our DFT code then relaxed the perfect cell and six of the defect's structures in DD-RSH-CAM, on the same lattice. The perfect cell's atoms moved by up to 0.17 Å, which gained 0.35 eV, and the defect's structures were given the same moves beforehand. The valence-band top and the gap of 4.42 eV are DD-RSH-CAM's by our DFT code for the crystal's own cell, whose atoms were relaxed likewise, but on a k-mesh and with its symmetry kept. That widened the gap by 0.08 eV. DD-RSH-CAM's share of exact exchange falls from 100% at short range to 18% at long range, which is the inverse of the crystal's electronic permittivity, and is half way between at 0.4 Å. Where a band edge is made of d levels whose shell isn't full, DD-RSH-CAM's gap can be far too wide: by 1 to 3 eV in the monoxides from MnO to NiO (Liu et al., 2020, J. Phys.: Condens. Matter 32, 015502). In our tests it is 0.7 eV too wide in TiO₂, whose shell is empty, and in LiCoO₂, whose cobalt has no moment, it is 6.5 eV where HSE06 gives 4.2.", "At each structure's end our DFT code searched for a lower electronic state, with the net spin free. The atoms were held in that search, so it can miss a state that is lower only once they have moved. For the states that count it found none more than 0.03 eV lower.", "With r²SCAN, VASP also relaxed the states that are stable or nearly so in a larger supercell, of 160 atoms whose images lie 14.4 Å apart, and corrected them likewise. That changed their energies by 0.00 eV at +1, −0.02 eV at 0 and −0.01 eV at −1. DD-RSH-CAM wasn't run in that cell, and its energies at those charges are given the same changes. Any other charge takes the change of the nearest one that was repeated without a trapped carrier. Where its own hole is spread and not trapped, that state takes the change of the one without it.", "Its levels in DD-RSH-CAM aren't settled, since the perfect crystal itself gains 0.30 eV in that hybrid, on r²SCAN's lattice, by the distortion that the defect sets off.", "Counting from the valence-band top, the study from r²SCAN's energies, in HSE06's gap of 3.9 eV, has (+1/−1) at 0.54 eV. That puts (+1/−1) 3.32 eV below HSE06's conduction-band bottom. Not all of that study's levels are settled.", "These further numbers aren't settled. By DD-RSH-CAM's own states, at +3, +2, +1, 0 and −1, the metastable (0/−1) lies 0.11 eV above the valence-band top, and (+3/−1) lies 0.73 eV above the valence-band top."]}, "run_times": ["HSE06 single point, with a search for lower states, in our DFT code, 2 runs (80 atoms): 333 to 675 s each on 8 vCPUs (AMD EPYC, Intel Xeon).", "HSE06 relaxation, with a search for lower states, in our DFT code, 7 runs (80 atoms): 530 to 6,636 s each on 8 vCPUs (AMD EPYC, Intel Xeon).", "HSE06 band edges of the host in our DFT code (40 atoms): 43 s on 16 vCPUs (AMD EPYC).", "HSE06 relaxation of the host's own cell in our DFT code (40 atoms): 519 s on 8 vCPUs (Intel Xeon).", "HSE06 band edges of the host in our DFT code (40 atoms): 272 s on 8 vCPUs (Intel Xeon).", "DD-RSH-CAM single point, with a search for lower states, in our DFT code (80 atoms): 997 s on 8 vCPUs (AMD EPYC).", "DD-RSH-CAM relaxation, with a search for lower states, in our DFT code, 8 runs (80 atoms): 1,310 to 17,609 s each on 8 vCPUs (AMD EPYC, Intel Xeon).", "DD-RSH-CAM band edges of the host in our DFT code (40 atoms): 105 s on 16 vCPUs (AMD EPYC).", "DD-RSH-CAM relaxation of the host's own cell in our DFT code (40 atoms): 431 s on 8 vCPUs (AMD EPYC).", "DD-RSH-CAM band edges of the host in our DFT code (40 atoms): 444 s on 8 vCPUs (Intel Xeon).", "HSE06 single point of a reference in our DFT code, 2 runs (2 to 4 atoms): 37 to 41 s each on 8 vCPUs (AMD EPYC).", "r²SCAN single point, with a search for lower states, in our DFT code, 3 runs (80 atoms): 49 to 135 s each on 8 vCPUs (AMD EPYC, Intel Xeon).", "r²SCAN single point of a reference in our DFT code, 2 runs (2 to 4 atoms): 4 to 8 s each on 8 vCPUs (AMD EPYC)."]}